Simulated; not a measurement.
{"formula": "C32H34", "space_group": "P-1", "property": "spin–orbit splittings at the band edges", "method": {"name": "r²SCAN with spin–orbit coupling", "program": "dft", "known_error": "In our tests on 11 semiconductors with no atom heavier than tellurium, r²SCAN's split-off energies were typically 5% under the measured ones (in Carrier and Wei, arXiv:cond-mat/0403409), while its gaps are usually too narrow, and its spin splittings have had only one test against measurement (Sakano et al., arXiv:1205.3005)."}, "notes": ["The bands, and so the gap, were made self-consistent with spin–orbit coupling, with no atom moved.", "The crystal has an inversion, which with time reversal keeps every level twofold, so no band's spins are split.", "Coordinates of k are in the reciprocal axes of the conventional cell.", "The remaining notes are on the crystal's structure and ground state.", "In a crystal of molecules, the gap in r²SCAN+rVV10 was typically 35 to 45% narrower than by G₀W₀ in our tests."], "structure": {"cell": {"a": 6.036, "b": 8.764, "c": 10.576, "alpha": 97.09, "beta": 97.24, "gamma": 97.69}, "sites": [["C", "2i", 0.019, 0.0597, 0.2657], ["C", "2i", 0.0461, 0.9163, 0.304], ["C", "2i", 0.093, 0.5972, 0.6175], ["C", "2i", 0.0922, 0.6624, 0.8623], ["C", "2i", 0.1171, 0.1617, 0.6357], ["C", "2i", 0.1324, 0.4736, 0.4048], ["C", "2i", 0.1708, 0.8714, 0.7124], ["C", "2i", 0.1626, 0.5012, 0.8704], ["C", "2i", 0.1907, 0.7073, 0.7407], ["C", "2i", 0.2234, 0.5688, 0.5196], ["C", "2i", 0.2406, 0.7784, 0.9708], ["C", "2i", 0.3103, 0.0966, 0.6171], ["C", "2i", 0.3364, 0.953, 0.6549], ["C", "2i", 0.3979, 0.517, 0.8243], ["C", "2i", 0.4338, 0.6855, 0.7961], ["C", "2i", 0.4762, 0.7955, 0.9246], ["H", "2i", 0.0885, 0.3362, 0.1385], ["H", "2i", 0.0438, 0.4092, 0.8083], ["H", "2i", 0.0937, 0.2717, 0.6032], ["H", "2i", 0.1477, 0.1186, 0.2183], ["H", "2i", 0.1965, 0.866, 0.2874], ["H", "2i", 0.1692, 0.473, 0.9682], ["H", "2i", 0.1779, 0.8899, 0.9819], ["H", "2i", 0.2392, 0.456, 0.3308], ["H", "2i", 0.2431, 0.7343, 0.0631], ["H", "2i", 0.3993, 0.6218, 0.5324], ["H", "2i", 0.3965, 0.4341, 0.7381], ["H", "2i", 0.4411, 0.1571, 0.572], ["H", "2i", 0.3921, 0.2362, 0.0069], ["H", "2i", 0.4876, 0.9038, 0.6383], ["H", "2i", 0.4385, 0.2914, 0.2661], ["H", "2i", 0.4702, 0.0848, 0.0903], ["H", "2i", 0.4684, 0.5039, 0.1032]], "relaxed_in": "r²SCAN+rVV10", "starting_structure": "a measured one from the Crystallography Open Database"}, "values": {"r²SCAN_gap_without_the_coupling_eV": 4.11, "r²SCAN_gap_with_the_coupling_eV": 4.11, "valence_top_at": "zone-boundary point k = (0, 0.5, −0.5)", "conduction_bottom_at": "near k = (−0.34, 0.45, 0.18)", "valence_spin_splitting_meV": 0, "valence_spin_splitting_coefficient_α_eV_Å": 0, "conduction_spin_splitting_meV": 0, "conduction_spin_splitting_coefficient_α_eV_Å": 0}, "ground_state": {"method": "r²SCAN+rVV10", "program": "dft", "energy_above_hull_meV_per_atom": 123, "magnetic_order": "none"}, "notes_on_the_results": {"notes": ["Without the coupling, neither edge is a threefold level that lies clear of the other bands, so no split-off energy is given.", "The remaining notes are on the crystal's structure and ground state.", "Its volume ends 7% smaller than in the measured structure from which it began. The calculation leaves out thermal and zero-point expansion."]}, "run_times": {"this_property": ["r²SCAN single point, 2 runs (66 atoms): 6 s (16 k-points) and 17 s (72 k-points) on 16 vCPUs (AMD EPYC).", "r²SCAN single point with band energies, 2 runs (66 atoms, 16 k-points): 12 s (bands at 46 k-points) and 24 s (bands at 85 k-points) on 16 vCPUs (AMD EPYC).", "r²SCAN+SOC single point with band energies (66 atoms, 16 k-points, with a search for the band edges over many further k-points): 21 s on 16 vCPUs (AMD EPYC).", "Together these used 21 vCPU-minutes."]}}